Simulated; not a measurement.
{"formula": "Lu2Ge2O7", "space_group": "Fd-3m", "property": "Seebeck coefficient against doping and temperature", "of": {"carriers": "holes"}, "method": {"name": "Boltzmann equation at a constant relaxation time, on HSE06's bands with spin–orbit coupling, as our own script fitted them to its levels and r²SCAN's", "program": "The DFT code and BoltzTraP2 26.3.1", "known_error": "In our only tests with gaps over 1 eV in r²SCAN, on three oxides and TiCoSb, whose gaps reach 2.2 eV, it fell short of all 14 measured coefficients, typically by a third."}, "notes": ["BoltzTraP2 interpolated the bands from 84 k-points that symmetry leaves distinct, and misses further points near the edges by about 3 meV.", "Each mass is that of one parabolic band with as many holes and the same conductivity or Seebeck coefficient.", "While one sign of carrier conducts, the coefficient depends on how the relaxation time changes with energy, and not on its length. The second set of values has scattering in proportion to the density of states, which in doped crystals missed measurements by more, nearly always falling short, and sometimes had the wrong sign.", "Doping only moves the Fermi level in the static crystal's bands, which is crude at 10²¹ per cm³. Phonon drag and polarons are left out, and whether the crystal can be so doped or so heated isn't calculated.", "The remaining notes are on the crystal's structure and ground state.", "The gap in r²SCAN is typically 20 to 30% too narrow, by our tests."], "caution": "Some of these results are doubtful; see the notes after them.", "structure": {"origin_choice": 2, "cell": {"a": 9.815}, "sites": [["Lu", "16c", 0, 0, 0], ["Ge", "16d", 0.5, 0.5, 0.5], ["O", "8a", 0.125, 0.125, 0.125], ["O", "48f", 0.4218, 0.125, 0.125]], "relaxed_in": "r²SCAN", "starting_structure": "a guess, made by putting other elements into another crystal's structure, and relaxing or resizing it with learned potentials"}, "values": {"net_doping_per_cm3": [1e+18, 1e+19, 1e+20, 1e+21], "seebeck_coefficient_microvolt_per_K": {"300 K": [752, 553, 356, 168], "600 K": [819, 620, 422, 225], "900 K": [841, 643, 444, 244]}, "seebeck_coefficient_with_scattering_by_density_of_states_microvolt_per_K": {"300 K": [712, 514, 318, 145], "600 K": [806, 608, 410, 218], "900 K": [840, 641, 443, 245]}, "conductivity_over_relaxation_time_1e18_per_ohm_m_s": {"300 K": [0.013, 0.13, 1.3, 12], "600 K": [0.011, 0.11, 1.1, 10], "900 K": [0.0092, 0.092, 0.92, 8.9]}, "fermi_level_below_the_valence_band_top_eV": {"300 K": [-0.17, -0.11, -0.05, 0.02], "600 K": [-0.39, -0.27, -0.15, -0.02], "900 K": [-0.62, -0.44, -0.26, -0.08]}, "conductivity_mass_in_electron_masses": {"300 K": [2.1, 2.1, 2.1, 2.4], "600 K": [2.6, 2.6, 2.6, 2.7], "900 K": [3.1, 3.1, 3.1, 3.2]}, "seebeck_mass_in_electron_masses": {"300 K": [7.4, 7.4, 7.4, 7.2], "600 K": [6.2, 6.2, 6.2, 5.9], "900 K": [4.9, 4.9, 4.9, 4.7]}, "highest_power_factor_over_relaxation_time_1e10_W_per_m_K2_s": {"300 K": 34, "600 K": 52, "900 K": 53}, "doping_at_that_power_factor_per_cm3": {"300 K": 1e+21, "600 K": 1e+21, "900 K": 1e+21}, "seebeck_coefficient_at_that_power_factor_microvolt_per_K": {"300 K": 168, "600 K": 225, "900 K": 244}, "gap_of_these_bands_eV": 5.28}, "ground_state": {"method": "r²SCAN", "program": "dft", "energy_above_hull_meV_per_atom": 0, "magnetic_order": "none"}, "notes_on_the_results": {"notes": ["The bands are r²SCAN's, corrected by a fit to HSE06's own levels at 57 k-points. Near the edges the fit misses a point that is left out of it by about 19 meV, on average.", "The bands have a gap of 5.28 eV, against a gap of 4.06 eV in r²SCAN with spin–orbit coupling.", "Within 0.3 eV of their top, the valence bands have maxima at a point near k = (0.67, 0.64, 0) (12 valleys), at Γ (one valley, 0.21 eV lower) and at Γ (one valley, shared by 2 bands, 0.26 eV lower). Here k is in the reciprocal axes of the conventional cell. Near the valence band's top the fit misses one of HSE06's own levels by 90 meV, so a valley there may be only the fit's, and the holes' masses and coefficients may be well off. Valleys with a barrier of under 15 meV between them count as one.", "The highest power factor is sought among the dopings of 10¹⁷ to 10²¹ per cm³ that give the coefficient the carriers' own sign, and leave the Fermi level within 0.5 eV of the gap. At 300, 600 and 900 K it is still rising at one of those limits."]}, "run_times": {"this_property": ["r²SCAN+SOC single point with band energies, 6 runs (22 atoms, 4×4×4 k-mesh): from 13 s (bands at 4 k-points) to 49 s (bands at 45 k-points) on 16 vCPUs, summing to 3.0 min.", "Gaussian-process model of a hybrid's correction to the bands, 5 runs: 1 to 3 s each on 4 vCPUs (AMD EPYC), summing to 8 s.", "HSE06+SOC single point with band energies, 9 runs (22 atoms, 16 k-points, bands at 6 k-points, light settings): 96 s to 2.6 min each on 32 vCPUs (Intel Xeon), summing to 18 min.", "BoltzTraP2, band interpolation and Boltzmann transport (22 atoms, 11 bands, 84 irreducible k-points): 5 s on 4 vCPUs (AMD EPYC).", "BoltzTraP2, band interpolation and search for valleys (22 atoms, 11 bands, 84 irreducible k-points): 2 s on 4 vCPUs (AMD EPYC).", "Together these used 11 vCPU-hours."]}}